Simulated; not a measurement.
{"formula": "HoMnO3", "space_group": "P6_3cm", "property": "the elastic constants, and the bulk, shear and Young's moduli", "method": {"name": "small strains, starting from the crystal as relaxed in optB86b-vdW", "program": "VASP 6.6.1", "run_in": "optB86b-vdW", "as_run": ["VASP strained the relaxed crystal, in optB86b-vdW."], "in_general": "The cell is strained slightly along each independent direction, its atoms are relaxed, and the elastic constants are read from the stresses, in the ground state's own method and magnetic order. The moduli are Hill's means for a dense polycrystal at 0 K. They say how a perfect crystal gives at first, and nothing of when it yields or breaks. Our DFT code, VASP or ABINIT gives the forces and stresses, and our own scripts fit the constants to them. Outside our DFT code they also relax the atoms, and they correct VASP's stress for its cutoff.", "caveats": ["Our PAW files hold the 4f electrons of Ho in the core, as those of a trivalent ion, so its 4f moments and levels are left out unless a method treats that shell by name."]}, "notes": ["VASP strained the relaxed crystal, in optB86b-vdW."], "values": {"bulk_modulus_in_GPa": 165, "shear_modulus_in_GPa": 73, "Young's_modulus_in_GPa": 191}, "structure": {"cell": {"a": 6.068, "c": 11.46}, "sites": [["Ho", "2a", 0, 0, 0], ["Ho", "4b", "1/3", "2/3", 0.0483], ["Mn", "6c", 0.3338, 0, 0.2778], ["O", "2a", 0, 0, 0.3006], ["O", "4b", "1/3", "2/3", 0.2582], ["O", "6c", 0.3035, 0, 0.1149], ["O", "6c", 0.3622, 0, 0.4405]], "relaxed_in": "optB86b-vdW", "starting_structure": "a measured one from the Crystallography Open Database"}, "notes_on_the_results": {"notes": ["Elastic constants in GPa (atoms relaxed under strains of about 1%, x along a and y in the plane of a and b, averaged over magnetic domains): C₁₁ = 222, C₁₂ = 112, C₁₃ = 130, C₃₃ = 332, C₄₄ = 93.5.", "A polycrystal, by Hill's mean: bulk modulus 165 GPa, shear modulus 73.1 GPa, Young's modulus 191 GPa, Poisson's ratio 0.31."]}, "run_times": {"this_calculation": ["The learned potential PET-OMat, finite-difference Hessian to precondition DFT's relaxation, 9 runs (30 atoms): 15 to 35 s each on 4 vCPUs (AMD EPYC), summing to 3.4 min.", "VASP, optB86b-vdW relaxation in a fixed cell for the elastic constants, 9 runs (30 atoms, 144 k-points, spin-polarised): from 27 min (3 steps) to 2.8 h (4 steps) on 32 vCPUs, summing to 13 h.", "Together these used 418 vCPU-hours."]}}